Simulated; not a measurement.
{"formula": "BaMg2CoH8", "space_group": "P-3m1", "property": "optical response and colour of a metal", "method": {"name": "r²SCAN", "program": "dft", "known_error": "In our tests on 21 metals, its reflectance near 633 nm missed the measured one by 4 percentage points in the median, but by 19 to 28 in copper, TiN and AuAl₂, and in an earlier test by 38 in VN."}, "notes": ["The spectrum is that of independent particles, without local fields or spin–orbit coupling. The free electrons' damping isn't calculated, but taken as 0.1 eV. The transitions between bands are smeared by 0.1 eV, and their lifetimes, which would smooth peaks and dips, are left out.", "A reflectance is a flat surface's at normal incidence, and the colour is that of its mirror reflection in daylight. They and ε are means over polarisations. The film is free-standing and has that mean ε, and the sunlight is AM1.5G. The sphere is far smaller than the wavelength, and a value for a range is a mean over photon energy. The dip is the lowest clear local minimum from 390 to 750 nm, and its place is only rough.", "The lowest plasmon is taken as the first energy at which ε₁ rises through zero with an ε₂ under 2, or under 5 if that zero is sharp. The strongest peak of energy loss can lie far higher."], "structure": {"cell": {"a": 4.482, "c": 7.049}, "sites": [["Ba", "1a", 0, 0, 0], ["Mg", "2d", "1/3", "2/3", 0.382], ["Co", "1b", 0, 0, 0.5], ["H", "2d", "1/3", "2/3", 0.1159], ["H", "6i", 0.1603, 0.8397, 0.6321]], "relaxed_in": "r²SCAN", "starting_structure": "a calculated one, made by putting other elements into a structure from the Materials Project or the Crystallography Open Database and relaxing it with the learned potential PET-OMat"}, "values": {"unscreened_plasma_energy_of_free_electrons_eV": 2.73, "polarisation_of_plasmon_and_onset": "none, as they are those of the mean ε", "lowest_plasmon_eV": 1.65, "interband_onset_eV": null, "width_of_clear_window_above_plasmon_eV": 0.0, "reflectance_percent": {"450 nm": 7, "550 nm": 5, "633 nm": 10, "650 nm": 11}, "permittivity_at_633_nm": {"ε1": 0.7, "ε2": 1.1}, "dip_in_reflectance": {"wavelength_nm": 520, "reflectance_percent": 4}, "interband_ε2": {"0.5 eV": 14, "0.75 eV": 6.3, "1 eV": 7.5, "1.25 eV": 2.6, "1.5 eV": 1.1, "2 eV": 0.86, "3 eV": 0.46, "5 eV": 2.0}, "colour_CIELAB": {"L*": 29, "a*": 18, "b*": -4, "C*": 19}, "sunlight_absorbed_by_an_opaque_piece_percent": 67, "daylight_through_a_10_nm_film_percent": 93, "width_of_hyperbolic_range_eV": 0.08, "absorption_of_a_small_sphere_in_water_um2_per_um3": {"400 to 700 nm": 6.3, "700 to 1350 nm": 29}, "mean_interband_ε2_from_800_to_2500_nm": 5.8}, "ground_state": {"method": "r²SCAN", "program": "dft", "energy_above_hull_meV_per_atom": 0, "magnetic_order": "none"}, "notes_on_the_results": {"notes": ["With the transitions between bands, the lowest plasmon lies at 1.65 eV, where the mean ε₁ rises through zero and ε₂, with the free electrons' part, is 1.5. By axis, the lowest plasmons are: 1.61 eV across c and 0.76 eV along c.", "Up to 8 eV, the mean ε₂ of the transitions between bands has a local peak of 14 at 0.5 eV. It is already over 1 at 0.3 eV, the lowest energy that is looked at, so no onset is given. But it falls under 1 higher up. Counting only energies below 5 eV, it stays there longest from 1.94 eV, and that stretch ends at 4.17 eV. It is over 1 at the plasmon, so no clear window, in which it would stay under 1, opens there.", "At 633 nm, by axis, ε is 1.3 + 0.62i across c and −0.50 + 1.9i along c. Depending on the polarisation, it reflects 2% across c and 27% along c, a contrast of 25 points.", "Between 0.5 and 5 eV, a small sphere of it in water absorbs with its most prominent peak at 1.29 eV, where its cross-section for each volume is 79 μm² per μm³ and ε is −3.2 + 1.2i for the polarisation that absorbs most. The sphere's plasmon needs ε₁ near −3.5 and a small ε₂.", "From 0.80 eV to 0.88 eV the crystal is hyperbolic: ε₁ is negative for one polarisation and positive for another, and in both larger in size than ε₂. The loss matters least at 0.84 eV, where ε is −14 + 6.4i across c and 5.9 + 4.5i along c. Its lower end is set by the positive ε₁, and just beyond it ε is 2.3 + 2.7i along c. Its upper end is set by the positive ε₁, and just beyond it ε is 8.2 + 8.7i along c.", "The remaining notes are on the crystal's structure and ground state.", "The ground state's Fermi level lies about 0.8 eV above a gap of about 2.1 eV, with 1 electron between them for every 12 atoms."]}, "run_times": {"this_property": ["r²SCAN single point with independent-particle optics (12 atoms, 600 k-points, 80 bands, k·p interpolation between the k-points): 24 s on 4 vCPUs (AMD EPYC)."]}}